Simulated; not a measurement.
{"series": "The ions of RuHₙ(CO)4, in the gas", "what_changes": "the number of H ligands, n", "about": "These values are gathered from the members' own records, and the series may have further members that aren't given here. A pair of members is compared in the methods that have both. The methods disagree on it if two put it in opposite orders, each by more than any stated margin, and it's otherwise too close to tell if one is within that margin. Signs are counted likewise. A percentage is null where the mean size is within the margin. Agreement between methods doesn't show that they're right.", "quantities": [{"quantity": "the vertical ionisation energy, in eV", "methods_and_checks": ["Single points in PySCF, in a triple-zeta basis with diffuse functions (quadruple zeta for CCSD(T)), on ωB97X-D3(BJ) structures, with a shared spin–orbit shift and, unless the value is vertical, zero-point energy. A member may never have been made. The check that follows covers only the members that are marked as within it. On 24 measured vertical ionisation energies of transition metals' compounds (d⁰ and d¹⁰ halides and oxides, metallocenes and two carbonyls), ωB97M-V is off by a mean of 0.22 eV (2.3%), which passes the limit of 5% that was set beforehand, as do its trends."], "members": [{"member": "Ru(CO)4", "ωB97M-V": 8.12, "PBE0-D3(BJ)": 8.32, "r²SCAN-D4": 8.47, "B2GP-PLYP-D3(BJ)": 8.61, "CCSD(T)": 8.35}, {"member": "RuH(CO)4", "ωB97M-V": 7.67, "PBE0-D3(BJ)": 7.87, "r²SCAN-D4": 7.97, "B2GP-PLYP-D3(BJ)": 7.9}, {"member": "RuH2(CO)4", "ωB97M-V": 9.68, "PBE0-D3(BJ)": 9.82, "r²SCAN-D4": 9.91, "B2GP-PLYP-D3(BJ)": 9.97}], "agreement": {"margin": 0.05, "all methods": {"on_each_member's_sign": {"agree": 3, "disagree": 0}, "on_each_pair's_order": {"agree": 3, "disagree": 0}}, "PBE0-D3(BJ) against ωB97M-V": {"on_each_member's_sign": {"agree": 3, "disagree": 0}, "on_each_pair's_order": {"agree": 3, "disagree": 0}, "mean_difference": 0.18, "mean_absolute_difference_as_percent_of_the_mean_size": 2.1, "mean_absolute_difference_in_changes_between_members_as_percent_of_their_mean_size": 3.0}, "r²SCAN-D4 against ωB97M-V": {"on_each_member's_sign": {"agree": 3, "disagree": 0}, "on_each_pair's_order": {"agree": 3, "disagree": 0}, "mean_difference": 0.293, "mean_absolute_difference_as_percent_of_the_mean_size": 3.5, "mean_absolute_difference_in_changes_between_members_as_percent_of_their_mean_size": 6.0}, "B2GP-PLYP-D3(BJ) against ωB97M-V": {"on_each_member's_sign": {"agree": 3, "disagree": 0}, "on_each_pair's_order": {"agree": 3, "disagree": 0}, "mean_difference": 0.337, "mean_absolute_difference_as_percent_of_the_mean_size": 4.0, "mean_absolute_difference_in_changes_between_members_as_percent_of_their_mean_size": 12.9}}}, {"quantity": "the adiabatic ionisation energy, in eV", "methods_and_checks": ["Single points in PySCF, in a triple-zeta basis with diffuse functions (quadruple zeta for CCSD(T)), on ωB97X-D3(BJ) structures, with a shared spin–orbit shift and, unless the value is vertical, zero-point energy. A member may never have been made. Each ion has the lowest form that any start reached. Other isomers weren't searched for, and may lie lower. The check that follows covers only the members that are marked as within it. On 23 measured adiabatic ionisation energies of transition metals' compounds (small oxides, carbonyls, Cp compounds and three monofluorides), ωB97M-V is off by a mean of 0.22 eV (2.9%), which passes the limit of 5% that was set beforehand, as do its trends."], "members": [{"member": "Ru(CO)4", "ωB97M-V": 7.14, "PBE0-D3(BJ)": 7.47, "r²SCAN-D4": 7.72, "B2GP-PLYP-D3(BJ)": 7.79, "CCSD(T)": 7.47}, {"member": "RuH(CO)4", "ωB97M-V": 6.77, "PBE0-D3(BJ)": 7.02, "r²SCAN-D4": 7.2, "B2GP-PLYP-D3(BJ)": 7.02}, {"member": "RuH2(CO)4", "note": "RuH2(CO)4⁺ has 1 new H–H contact at a bonding distance (0.80 Å). So this value isn't comparable with an intact ion's.", "ωB97M-V": 8.0, "PBE0-D3(BJ)": 8.11, "r²SCAN-D4": 8.31, "B2GP-PLYP-D3(BJ)": 8.24}], "agreement": {"margin": 0.05, "all methods": {"on_each_member's_sign": {"agree": 3, "disagree": 0}, "on_each_pair's_order": {"agree": 3, "disagree": 0}}, "PBE0-D3(BJ) against ωB97M-V": {"on_each_member's_sign": {"agree": 3, "disagree": 0}, "on_each_pair's_order": {"agree": 3, "disagree": 0}, "mean_difference": 0.23, "mean_absolute_difference_as_percent_of_the_mean_size": 3.1, "mean_absolute_difference_in_changes_between_members_as_percent_of_their_mean_size": 17.9}, "r²SCAN-D4 against ωB97M-V": {"on_each_member's_sign": {"agree": 3, "disagree": 0}, "on_each_pair's_order": {"agree": 3, "disagree": 0}, "mean_difference": 0.44, "mean_absolute_difference_as_percent_of_the_mean_size": 6.0, "mean_absolute_difference_in_changes_between_members_as_percent_of_their_mean_size": 22.0}, "B2GP-PLYP-D3(BJ) against ωB97M-V": {"on_each_member's_sign": {"agree": 3, "disagree": 0}, "on_each_pair's_order": {"agree": 3, "disagree": 0}, "mean_difference": 0.38, "mean_absolute_difference_as_percent_of_the_mean_size": 5.2, "mean_absolute_difference_in_changes_between_members_as_percent_of_their_mean_size": 33.3}}}, {"quantity": "the adiabatic electron affinity, in eV", "methods_and_checks": ["Single points in PySCF, in a triple-zeta basis with diffuse functions (quadruple zeta for CCSD(T)), on ωB97X-D3(BJ) structures, with a shared spin–orbit shift and, unless the value is vertical, zero-point energy. A member may never have been made. Each ion has the lowest form that any start reached. Other isomers weren't searched for, and may lie lower. The check that follows covers only the members that are marked as within it. On 36 measured adiabatic electron affinities of transition metals' compounds (mostly oxides and carbonyls, with only two halides), ωB97M-V is off by a mean of 0.20 eV (9.8%), which passes the limit of 12% that was set beforehand, as do its trends."], "members": [{"member": "Ru(CO)4", "ωB97M-V": 1.7, "PBE0-D3(BJ)": 1.93, "r²SCAN-D4": 2.12, "B2GP-PLYP-D3(BJ)": 1.96, "CCSD(T)": 1.79}, {"member": "RuH(CO)4", "ωB97M-V": 2.41, "PBE0-D3(BJ)": 2.57, "r²SCAN-D4": 2.71, "B2GP-PLYP-D3(BJ)": 2.86}, {"member": "RuH2(CO)4", "ωB97M-V": 0.19, "PBE0-D3(BJ)": 0.42, "r²SCAN-D4": 0.61, "B2GP-PLYP-D3(BJ)": 0.34}], "agreement": {"margin": 0.05, "all methods": {"on_each_member's_sign": {"agree": 3, "disagree": 0}, "on_each_pair's_order": {"agree": 3, "disagree": 0}}, "PBE0-D3(BJ) against ωB97M-V": {"on_each_member's_sign": {"agree": 3, "disagree": 0}, "on_each_pair's_order": {"agree": 3, "disagree": 0}, "mean_difference": 0.207, "mean_absolute_difference_as_percent_of_the_mean_size": 14.4, "mean_absolute_difference_in_changes_between_members_as_percent_of_their_mean_size": 3.2}, "r²SCAN-D4 against ωB97M-V": {"on_each_member's_sign": {"agree": 3, "disagree": 0}, "on_each_pair's_order": {"agree": 3, "disagree": 0}, "mean_difference": 0.38, "mean_absolute_difference_as_percent_of_the_mean_size": 26.5, "mean_absolute_difference_in_changes_between_members_as_percent_of_their_mean_size": 5.4}, "B2GP-PLYP-D3(BJ) against ωB97M-V": {"on_each_member's_sign": {"agree": 3, "disagree": 0}, "on_each_pair's_order": {"agree": 3, "disagree": 0}, "mean_difference": 0.287, "mean_absolute_difference_as_percent_of_the_mean_size": 20.0, "mean_absolute_difference_in_changes_between_members_as_percent_of_their_mean_size": 13.5}}}, {"quantity": "the peak of the total cross section for ionisation by electrons, in Å²", "methods_and_checks": ["The binary-encounter-Bethe (BEB) model, on PySCF's Hartree–Fock orbitals with its threshold moved to DFT's ionisation energy, or on G₀W₀'s levels from ωB97X-D3(BJ). Both have core potentials beyond Ne. On 1 measured peak cross section of a transition metal's compound, BEB on Hartree–Fock's levels is off by 0.30 Å² (2.0%), but that is too few to judge."], "members": [{"member": "Ru(CO)4", "BEB on Hartree–Fock's levels": 15.4, "BEB on G₀W₀'s levels": 18.2}, {"member": "RuH(CO)4", "BEB on Hartree–Fock's levels": 14.9, "BEB on G₀W₀'s levels": 17.9}, {"member": "RuH2(CO)4", "BEB on Hartree–Fock's levels": 15.3, "BEB on G₀W₀'s levels": 18.1}], "agreement": {"BEB on G₀W₀'s levels against BEB on Hartree–Fock's levels": {"on_each_member's_sign": {"agree": 3, "disagree": 0}, "on_each_pair's_order": {"agree": 3, "disagree": 0}, "mean_difference": 2.87, "mean_absolute_difference_as_percent_of_the_mean_size": 18.9, "mean_absolute_difference_in_changes_between_members_as_percent_of_their_mean_size": 40.0}}}, {"quantity": "the mean static electronic polarisability, in Å³", "methods_and_checks": ["ωB97M-V without its VV10 term, in PySCF, with all electrons in x2c-TZVPPall and diffuse functions. The polarisability is the electronic part alone, from the dipole in small static fields. The check that follows covers only the members that are marked as within it. On 16 measured polarisabilities (of hydrides, halides, three metallocenes and OsO4), ωB97M-V is off by a mean of 0.31 Å³ (3.6%), which passes the limit of 6% that was set beforehand, as do its trends."], "members": [{"member": "Ru(CO)4", "ωB97M-V": 15.3}, {"member": "RuH(CO)4", "ωB97M-V": 14.7}, {"member": "RuH2(CO)4", "ωB97M-V": 14.3}]}]}